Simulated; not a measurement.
{"property": "adsorption energy", "adsorbate": "thiophene", "adsorbate_name": "thiophene", "adsorbate_formula": "C4H4S", "surface": "bare NiAl(110)", "series": ["Adsorption of aromatic rings on bare NiAl(110), changing the ring", "Adsorption of thiophene on bare silicides and aluminides, changing the compound"], "definition": "The energy of the slab with one adsorbate, less those of the relaxed clean slab and the free adsorbate, so that a negative one means binding. It has no zero-point, thermal or spin–orbit term.", "method": "Plane-wave PAW DFT, with a dipole correction and Gaussian smearing of 0.2 eV, extrapolated to none. r²SCAN+rVV10 relaxed the slabs at a cutoff of 570 eV with a shifted 2×2 mesh, and their energies are single points with a Γ-centred 3×3 mesh. rev-vdW-DF2 and vdW-DF2 each relaxed the lowest structure and its references again, with no search of its own (so a looser form may be lower in it) and with the slab scaled to its own lattice, at 510 eV (570 for vdW-DF2). The free adsorbate is in a box, at Γ with 0.01 eV of smearing, relaxed from a conformer that the learned potential OrbMol chose. The DFT code's cutoffs are the middle of a smooth edge, and its single points have its search for lower electronic states. The slab's runs have no spin.", "slab": "The slab was cut from the bulk crystal, with 4 atomic layers. The lowest 2 are held at the bulk's places. Its cell has 32 Ni and 32 Al, and one adsorbate on one side, which is 1.08 per nm².", "search": "The learned potential PET-MAD with D3 and another learned potential proposed poses from 240 starts and 64 further moves. DFT took a few steps in 10 trials, and went on to relax 4. The search was for the whole molecule, and didn't look for its reactions, whose products may lie much lower. Starts were put in contact, so a barrier may lie between the gas and a structure here.", "known_errors": "Against 16 measured energies of NH₃ and small organic molecules on Cu, Ag, Au and Pt, r²SCAN+rVV10 failed our check. It missed them by 0.22 eV on average (31% of their mean), always binding too strongly, and changes between like cases by 0.22 eV (42%). The other methods' errors in the energies were 11% in rev-vdW-DF2, 34% in vdW-DF2 and 55% in RPBE (4 cases). Against the RPA on its own structures, on Cu, Ru, Mo and TiN, r²SCAN+rVV10 bound molecules more strongly by 0.42 eV on average (44%, in 38 cases), and atoms and radicals by 0.45 eV (12%, in 17). rev-vdW-DF2 did so by 21% and 13%. In 70 random cases, two searches that were at least as thorough as this one differed by over 0.05 eV in five (by up to 1.2 eV, or about 50%), and in a sixth only one of them found a minimum with the molecule whole. So a lower structure is missed in a few per cent or more. In 25 cases, 1.3 to 2 times the area moved the energy by 0.02 eV on average (1%), and 0.19 at most. On ten metallic faces two more held layers moved CO's and O's energies by 0.06 eV on average (2%), and by 0.13 at most.", "adsorption_energy_eV": {"r²SCAN+rVV10": -0.73, "rev-vdW-DF2": -0.62, "vdW-DF2": 0.44}, "agreement": "The functionals disagree on the sign, which is negative only in r²SCAN+rVV10 and rev-vdW-DF2. They span 1.17 eV, or 160% of r²SCAN+rVV10's value.", "in_r²SCAN+rVV10": {"geometry": {"about": "A bond here is a distance within 0.4 Å of the sum of two covalent radii, or 0.3 Å with H.", "binding": "Its S is bonded to 1 Ni of the surface; 2 of its C are each bonded to 1 Al of the surface; 2 of its C are each bonded to 1 Ni of the surface.", "bonds_to_the_surface": {"adsorbate S (which had bonds to 2 C) to surface Ni": {"ang": [2.2], "bond_index_ICOBI": [0.32]}, "adsorbate C (which had bonds to 1 C, 1 H and 1 S) to surface Al": {"ang": [2.04, 2.05], "bond_index_ICOBI": [0.62, 0.62]}, "adsorbate C (which had bonds to 2 C and 1 H) to surface Ni": {"ang": [2.09, 2.09], "bond_index_ICOBI": [0.28, 0.29]}}, "height_of_its_lowest_C_over_the_outermost_Al_and_Ni_ang": 2.02, "its_most_changed_bonds_free_and_adsorbed_ang": {"S–C": [[1.709, 1.829], [1.709, 1.828]], "C–C": [[1.368, 1.484], [1.368, 1.483], [1.417, 1.41]], "C–H": [[1.078, 1.091], [1.078, 1.091], [1.081, 1.088], [1.081, 1.088]]}, "largest_move_in_the_slab_but_for_H_ang": {"Ni": 0.3}, "shortest_distance_to_its_periodic_images_ang": 5.93}, "parts_of_the_energy_eV": {"straining_the_slab": 0.61, "straining_the_adsorbate": 2.66, "between_its_periodic_images_without_the_slab": 0.01, "joining_the_two_in_those_shapes": -4.01}, "rVV10's_term_within_the_whole_eV": -0.5, "bader_charges_e": {"net_on_the_adsorbate's_atoms": -1.38, "at_its_closest_bonds_before_and_after": {"adsorbate S (which had bonds to 2 C)": [0.26, -0.01], "adsorbate C (which had bonds to 1 C, 1 H and 1 S)": [-0.24, -0.61], "surface Al": [1.51, 1.9], "adsorbate C (which had bonds to 2 C and 1 H)": [0.01, -0.15]}}, "dipole_of_the_free_adsorbate_debye": 0.51, "work_function_clean_and_covered_eV": [4.87, 4.08], "d_band_centre_of_the_clean_site_from_the_fermi_level_eV": {"Ni": -1.65}, "other_relaxed_structures": [{"binding": "Its S is bonded to 1 Ni of the surface.", "closest_bonds": ["adsorbate S (which had bonds to 2 C) to surface Ni, 2.27 Å"], "energy_from_the_same_zero_eV": -0.62}, {"binding": "No atom of it is within bonding distance of the surface, and it has no ordinary hydrogen bond.", "energy_from_the_same_zero_eV": -0.54}], "structure": {"about": "In Å, from the slab's nearest atom, with z along the outward normal.", "cell_ang": [[11.43, 0.0, 0.0], [-5.715, 8.082, 0.0], [0.0, 0.0, 27.0]], "adsorbate": ["C -1.52 2.81 1.80", "C -1.52 1.40 1.80", "C -0.20 0.73 1.90", "S 1.02 2.10 1.88", "C -0.20 3.47 1.90", "H -2.39 3.34 2.17", "H -2.39 0.86 2.17", "H -0.08 0.08 2.77", "H -0.07 4.12 2.76"], "nearest_atoms_of_the_slab": ["Al 0.00 0.00 0.00", "Al -0.01 4.20 -0.01", "Ni -1.72 2.10 -0.16", "Ni 1.59 2.10 -0.24", "Al -2.96 4.16 -0.19", "Al -2.97 0.04 -0.20", "Al 2.91 0.05 -0.16", "Al 2.91 4.14 -0.17", "Ni -4.42 2.10 -0.36", "Ni -1.49 -1.94 -0.36", "Ni -1.49 6.14 -0.36", "Ni 1.44 6.13 -0.34", "Ni 1.44 -1.93 -0.34"]}}, "as_the_other_functionals_relaxed_it": {"rev-vdW-DF2": {"lattice_longer_by_percent": 0.8, "bond_from_its_S_to_Ni_ang": 2.22}, "vdW-DF2": {"lattice_longer_by_percent": 2.8, "binding": "Its S is bonded to 1 Ni of the surface; 2 of its C are each bonded to 1 Al of the surface.", "bond_from_its_S_to_Ni_ang": 2.3}}, "orbital_levels_from_the_vacuum_eV": {"about": "An empty level within 1.2 eV of the vacuum is left out.", "r²SCAN+rVV10": {"free_adsorbate": {"highest_filled": -6.04}}}, "runs_below": "They are those on the slab with its adsorbate, and any that ran out of memory. The references' had like inputs, and are left out with their warnings. The first steps were stopped after six on purpose, which the DFT code can call a failure.", "run_times": ["relaxations with a learned potential, and not DFT (73 atoms): 25 s on one shared H100.", "search for poses with the learned potential PET-MAD-S 1.6.0 and D3 (73 atoms): 748 s on 16 vCPUs (AMD EPYC).", "r²SCAN+rVV10 first steps from several poses in the DFT code, 3 runs (73 atoms): 438 to 477 s each on 8 vCPUs (AMD EPYC, Intel Xeon).", "r²SCAN+rVV10 relaxation, 3 runs (73 atoms): 47 to 55 s each on 8 vCPUs (AMD EPYC).", "r²SCAN+rVV10 single point, 3 runs (73 atoms): 272 to 597 s each on 8 vCPUs (AMD EPYC, Intel Xeon).", "rev-vdW-DF2 relaxation (73 atoms): 341 s on 8 vCPUs (Intel Xeon).", "rev-vdW-DF2 single point (73 atoms): 80 s on 8 vCPUs (Intel Xeon).", "vdW-DF2 relaxation (73 atoms): 259 s on 8 vCPUs (Intel Xeon).", "vdW-DF2 single point (73 atoms): 202 s on 8 vCPUs (Intel Xeon)."]}